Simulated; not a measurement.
{"formula": "BaTmFe4O7", "space_group": "P2_1", "property": "infrared spectrum", "method": {"name": "r²SCAN+U (U = 2.5 eV on Fe), from the harmonic vibrations at Γ and the Born charges, with those charges from Berry phases, and with the electronic permittivity in HSE06", "program": "our DFT code", "known_error": "In our tests of r²SCAN on 200 measured infrared and Raman lines of 41 crystals, half of the frequencies were within 1.6% and nine in ten within 7%, soft ones worst, but no intensity was compared with a measurement; none of those tests used our PAW files with 4f in the core or was on a magnet."}, "notes": ["In our tests HSE06's electronic permittivity was 5% below the measured one in MnO, and 7 to 25% below PBEsol+U's in four oxides.", "By symmetry, the optical modes are 38A + 37B, seen in both Raman and infrared spectra.", "Only a few kinds of bond are examined in naming a mode's motion, so it may also stretch others.", "The lines are at their harmonic, transverse frequencies. Stability away from Γ wasn't calculated. Intensities are areas, averaged over directions and for a mole of the formula as it's written. A relative one has the largest as 100. Brackets give the direction of the field that is absorbed. Only the main shares of the kinetic energy are given.", "The remaining notes are on the crystal's structure and ground state.", "Tm is calculated as trivalent, with its 4f electrons held in the core, so their moment and levels are left out. Its PAW file is pslibrary's, regenerated with an added f projector that was set by agreement with VASP.", "Tm's empty 4f level may really lie below the conduction band, and narrow the gap.", "In our tests on oxides, the gap in r²SCAN with a U missed measured ones by 0.5 eV on average, and was about as often too wide as too narrow.", "r²SCAN+U can choose the wrong magnetic order, or give one to a crystal that really has none.", "With a U, an order of the d orbitals can distort a crystal far more than it really does."], "caution": "Some of these results are doubtful; see the notes after them.", "structure": {"cell": {"a": 6.247, "b": 9.094, "c": 6.261, "beta": 90.95}, "sites": [["Ba", "2a", 0.2317, 0, 0.2645], ["Tm", "2a", 0.2453, 0.2525, 0.7506], ["Fe", "2a", 0.0084, 0.8734, 0.7674], ["Fe", "2a", 0.2473, 0.6267, 0.4969], ["Fe", "2a", 0.2834, 0.6305, 0.9736], ["Fe", "2a", 0.496, 0.8714, 0.7343], ["O", "2a", 0.0294, 0.2425, 0.4625], ["O", "2a", 0.0424, 0.7763, 0.0354], ["O", "2a", 0.2204, 0.494, 0.7417], ["O", "2a", 0.2376, 0.4955, 0.2337], ["O", "2a", 0.2434, 0.0024, 0.7219], ["O", "2a", 0.438, 0.2216, 0.0487], ["O", "2a", 0.4637, 0.7757, 0.4384]], "relaxed_in": "r²SCAN+U (U = 2.5 eV on Fe)", "starting_structure": "a calculated one from the Materials Project"}, "values": {"infrared_active_lines": 75, "strongest_line_cm-1": 344, "its_intensity_km_per_mol": 864, "total_intensity_km_per_mol": 8856, "highest_polar_longitudinal_frequency_cm-1": 653, "lines": [{"frequency_cm-1": 61, "symmetry": "A (∥ b)", "relative_intensity": 0, "raman_active": true, "kinetic_energy": "Ba 43%, Fe 29%"}, {"frequency_cm-1": 64, "symmetry": "B (⊥ b)", "relative_intensity": 0, "raman_active": true, "kinetic_energy": "Ba 58%, Fe 24%, O 18%"}, {"frequency_cm-1": 67, "symmetry": "A (∥ b)", "relative_intensity": 0, "raman_active": true, "kinetic_energy": "Ba 70%"}, {"frequency_cm-1": 71, "symmetry": "B (⊥ b)", "relative_intensity": 3, "raman_active": true, "kinetic_energy": "Fe 65%, O 23%"}, {"frequency_cm-1": 74, "symmetry": "A (∥ b)", "relative_intensity": 0, "raman_active": true, "kinetic_energy": "Fe 67%"}, {"frequency_cm-1": 80, "symmetry": "A (∥ b)", "relative_intensity": 0, "raman_active": true, "kinetic_energy": "Fe 63%, Ba 22%"}, {"frequency_cm-1": 81, "symmetry": "B (⊥ b)", "relative_intensity": 2, "raman_active": true, "kinetic_energy": "Fe 68%, O 27%"}, {"frequency_cm-1": 92, "symmetry": "B (⊥ b)", "relative_intensity": 4, "raman_active": true, "kinetic_energy": "Ba 47%, Fe 37%"}, {"frequency_cm-1": 95, "symmetry": "A (∥ b)", "relative_intensity": 1, "raman_active": true, "kinetic_energy": "Fe 38%, Tm 33%, Ba 16%"}, {"frequency_cm-1": 98, "symmetry": "A (∥ b)", "relative_intensity": 0, "raman_active": true, "kinetic_energy": "Tm 38%, Fe 37%"}, {"frequency_cm-1": 99, "symmetry": "B (⊥ b)", "relative_intensity": 11, "raman_active": true, "kinetic_energy": "Ba 54%, Fe 31%"}, {"frequency_cm-1": 101, "symmetry": "A (∥ b)", "relative_intensity": 3, "raman_active": true, "kinetic_energy": "Ba 43%, Fe 32%, Tm 17%"}, {"frequency_cm-1": 108, "symmetry": "B (⊥ b)", "relative_intensity": 3, "raman_active": true, "kinetic_energy": "Tm 56%, Fe 26%"}, {"frequency_cm-1": 112, "symmetry": "A (∥ b)", "relative_intensity": 0, "raman_active": true, "kinetic_energy": "Fe 61%, O 15%"}, {"frequency_cm-1": 114, "symmetry": "B (⊥ b)", "relative_intensity": 1, "raman_active": true, "kinetic_energy": "Tm 39%, Fe 32%, Ba 20%"}, {"frequency_cm-1": 117, "symmetry": "A (∥ b)", "relative_intensity": 1, "raman_active": true, "kinetic_energy": "Tm 35%, Fe 32%, Ba 23%"}, {"frequency_cm-1": 120, "symmetry": "B (⊥ b)", "relative_intensity": 0, "raman_active": true, "kinetic_energy": "Fe 40%, Tm 30%, Ba 16%"}, {"frequency_cm-1": 124, "symmetry": "B (⊥ b)", "relative_intensity": 0, "raman_active": true, "kinetic_energy": "Fe 54%, O 20%, Tm 16%"}, {"frequency_cm-1": 141, "symmetry": "A (∥ b)", "relative_intensity": 4, "raman_active": true, "kinetic_energy": "Fe 71%, O 22%"}, {"frequency_cm-1": 149, "symmetry": "A (∥ b)", "relative_intensity": 2, "raman_active": true, "kinetic_energy": "Fe 75%, O 21%"}, {"frequency_cm-1": 153, "symmetry": "B (⊥ b)", "relative_intensity": 1, "raman_active": true, "kinetic_energy": "Fe 61%, O 18%, Ba 17%"}, {"frequency_cm-1": 161, "symmetry": "B (⊥ b)", "relative_intensity": 0, "raman_active": true, "kinetic_energy": "O 46%, Fe 45%"}, {"frequency_cm-1": 169, "symmetry": "B (⊥ b)", "relative_intensity": 3, "raman_active": true, "kinetic_energy": "Fe 48%, O 44%"}, {"frequency_cm-1": 177, "symmetry": "A (∥ b)", "relative_intensity": 0, "raman_active": true, "kinetic_energy": "Fe 47%, O 33%, Tm 15%"}, {"frequency_cm-1": 178, "symmetry": "A (∥ b)", "relative_intensity": 0, "raman_active": true, "kinetic_energy": "Fe 46%, O 43%"}, {"frequency_cm-1": 180, "symmetry": "B (⊥ b)", "relative_intensity": 39, "raman_active": true, "kinetic_energy": "Fe 50%, O 34%, Tm 15%"}, {"frequency_cm-1": 183, "symmetry": "B (⊥ b)", "relative_intensity": 0, "raman_active": true, "kinetic_energy": "Fe 45%, O 42%"}, {"frequency_cm-1": 187, "symmetry": "A (∥ b)", "relative_intensity": 0, "raman_active": true, "kinetic_energy": "Fe 55%, O 34%"}, {"frequency_cm-1": 197, "symmetry": "A (∥ b)", "relative_intensity": 21, "raman_active": true, "kinetic_energy": "O 48%, Fe 45%"}, {"frequency_cm-1": 204, "symmetry": "B (⊥ b)", "relative_intensity": 24, "raman_active": true, "kinetic_energy": "Fe 50%, O 31%, Tm 18%"}, {"frequency_cm-1": 204, "symmetry": "A (∥ b)", "relative_intensity": 17, "raman_active": true, "kinetic_energy": "Fe 45%, O 32%, Tm 21%"}, {"frequency_cm-1": 211, "symmetry": "B (⊥ b)", "relative_intensity": 15, "raman_active": true, "kinetic_energy": "O 53%, Fe 36%"}, {"frequency_cm-1": 225, "symmetry": "A (∥ b)", "relative_intensity": 4, "raman_active": true, "kinetic_energy": "O 57%, Fe 31%"}, {"frequency_cm-1": 228, "symmetry": "B (⊥ b)", "relative_intensity": 31, "raman_active": true, "kinetic_energy": "Fe 45%, O 42%"}, {"frequency_cm-1": 235, "symmetry": "A (∥ b)", "relative_intensity": 0, "raman_active": true, "kinetic_energy": "O 67%, Fe 30%"}, {"frequency_cm-1": 244, "symmetry": "B (⊥ b)", "relative_intensity": 7, "raman_active": true, "kinetic_energy": "O 49%, Fe 49%"}, {"frequency_cm-1": 246, "symmetry": "A (∥ b)", "relative_intensity": 2, "raman_active": true, "kinetic_energy": "O 62%, Fe 32%"}, {"frequency_cm-1": 256, "symmetry": "A (∥ b)", "relative_intensity": 18, "raman_active": true, "kinetic_energy": "O 64%, Fe 25%"}, {"frequency_cm-1": 257, "symmetry": "B (⊥ b)", "relative_intensity": 11, "raman_active": true, "kinetic_energy": "Fe 73%, O 25%"}, {"frequency_cm-1": 263, "symmetry": "A (∥ b)", "relative_intensity": 0, "raman_active": true, "kinetic_energy": "O 64%, Fe 31%"}, {"frequency_cm-1": 266, "symmetry": "B (⊥ b)", "relative_intensity": 47, "raman_active": true, "kinetic_energy": "O 60%, Fe 34%"}, {"frequency_cm-1": 283, "symmetry": "A (∥ b)", "relative_intensity": 5, "raman_active": true, "kinetic_energy": "Fe 54%, O 45%"}, {"frequency_cm-1": 289, "symmetry": "B (⊥ b)", "relative_intensity": 25, "raman_active": true, "kinetic_energy": "O 65%, Fe 33%"}, {"frequency_cm-1": 305, "symmetry": "A (∥ b)", "relative_intensity": 33, "raman_active": true, "kinetic_energy": "O 65%, Fe 34%"}, {"frequency_cm-1": 344, "symmetry": "B (⊥ b)", "relative_intensity": 100, "raman_active": true, "kinetic_energy": "O 88%", "motion": "stretches Fe–O"}, {"frequency_cm-1": 359, "symmetry": "A (∥ b)", "relative_intensity": 2, "raman_active": true, "kinetic_energy": "O 86%", "motion": "stretches Fe–O"}, {"frequency_cm-1": 360, "symmetry": "B (⊥ b)", "relative_intensity": 7, "raman_active": true, "kinetic_energy": "O 84%"}, {"frequency_cm-1": 371, "symmetry": "A (∥ b)", "relative_intensity": 2, "raman_active": true, "kinetic_energy": "O 92%", "motion": "stretches Fe–O"}, {"frequency_cm-1": 386, "symmetry": "B (⊥ b)", "relative_intensity": 62, "raman_active": true, "kinetic_energy": "O 90%", "motion": "stretches Fe–O"}, {"frequency_cm-1": 401, "symmetry": "A (∥ b)", "relative_intensity": 89, "raman_active": true, "kinetic_energy": "O 84%, Fe 16%", "motion": "stretches Fe–O"}, {"frequency_cm-1": 408, "symmetry": "B (⊥ b)", "relative_intensity": 11, "raman_active": true, "kinetic_energy": "O 90%", "motion": "stretches Fe–O"}, {"frequency_cm-1": 415, "symmetry": "A (∥ b)", "relative_intensity": 1, "raman_active": true, "kinetic_energy": "O 89%", "motion": "stretches Fe–O"}, {"frequency_cm-1": 416, "symmetry": "B (⊥ b)", "relative_intensity": 41, "raman_active": true, "kinetic_energy": "O 86%", "motion": "stretches Fe–O"}, {"frequency_cm-1": 433, "symmetry": "A (∥ b)", "relative_intensity": 2, "raman_active": true, "kinetic_energy": "O 91%", "motion": "stretches Fe–O"}, {"frequency_cm-1": 448, "symmetry": "B (⊥ b)", "relative_intensity": 27, "raman_active": true, "kinetic_energy": "O 89%", "motion": "stretches Fe–O"}, {"frequency_cm-1": 468, "symmetry": "A (∥ b)", "relative_intensity": 52, "raman_active": true, "kinetic_energy": "O 82%, Fe 18%", "motion": "stretches Fe–O"}, {"frequency_cm-1": 472, "symmetry": "B (⊥ b)", "relative_intensity": 12, "raman_active": true, "kinetic_energy": "O 85%, Fe 15%", "motion": "stretches Fe–O"}, {"frequency_cm-1": 490, "symmetry": "B (⊥ b)", "relative_intensity": 40, "raman_active": true, "kinetic_energy": "O 85%, Fe 15%", "motion": "stretches Fe–O"}, {"frequency_cm-1": 499, "symmetry": "A (∥ b)", "relative_intensity": 32, "raman_active": true, "kinetic_energy": "O 86%", "motion": "stretches Fe–O"}, {"frequency_cm-1": 499, "symmetry": "B (⊥ b)", "relative_intensity": 8, "raman_active": true, "kinetic_energy": "O 89%", "motion": "stretches Fe–O"}, {"frequency_cm-1": 503, "symmetry": "A (∥ b)", "relative_intensity": 0, "raman_active": true, "kinetic_energy": "O 91%", "motion": "stretches Fe–O"}, {"frequency_cm-1": 511, "symmetry": "A (∥ b)", "relative_intensity": 2, "raman_active": true, "kinetic_energy": "O 90%", "motion": "stretches Fe–O"}, {"frequency_cm-1": 514, "symmetry": "A (∥ b)", "relative_intensity": 3, "raman_active": true, "kinetic_energy": "O 93%", "motion": "stretches Fe–O"}, {"frequency_cm-1": 520, "symmetry": "A (∥ b)", "relative_intensity": 0, "raman_active": true, "kinetic_energy": "O 84%, Fe 16%", "motion": "stretches Fe–O"}, {"frequency_cm-1": 523, "symmetry": "B (⊥ b)", "relative_intensity": 67, "raman_active": true, "kinetic_energy": "O 83%, Fe 17%", "motion": "stretches Fe–O"}, {"frequency_cm-1": 528, "symmetry": "B (⊥ b)", "relative_intensity": 18, "raman_active": true, "kinetic_energy": "O 95%", "motion": "stretches Fe–O"}, {"frequency_cm-1": 538, "symmetry": "A (∥ b)", "relative_intensity": 4, "raman_active": true, "kinetic_energy": "O 80%, Fe 20%", "motion": "stretches Fe–O"}, {"frequency_cm-1": 548, "symmetry": "B (⊥ b)", "relative_intensity": 7, "raman_active": true, "kinetic_energy": "O 96%", "motion": "stretches Fe–O"}, {"frequency_cm-1": 549, "symmetry": "B (⊥ b)", "relative_intensity": 34, "raman_active": true, "kinetic_energy": "O 83%, Fe 17%", "motion": "stretches Fe–O"}, {"frequency_cm-1": 564, "symmetry": "A (∥ b)", "relative_intensity": 34, "raman_active": true, "kinetic_energy": "O 85%, Fe 15%", "motion": "stretches Fe–O"}, {"frequency_cm-1": 588, "symmetry": "B (⊥ b)", "relative_intensity": 7, "raman_active": true, "kinetic_energy": "O 87%", "motion": "stretches Fe–O"}, {"frequency_cm-1": 595, "symmetry": "A (∥ b)", "relative_intensity": 2, "raman_active": true, "kinetic_energy": "O 96%", "motion": "stretches Fe–O"}, {"frequency_cm-1": 613, "symmetry": "B (⊥ b)", "relative_intensity": 11, "raman_active": true, "kinetic_energy": "O 96%", "motion": "stretches Fe–O"}, {"frequency_cm-1": 635, "symmetry": "A (∥ b)", "relative_intensity": 3, "raman_active": true, "kinetic_energy": "O 98%", "motion": "stretches Fe–O"}, {"frequency_cm-1": 643, "symmetry": "B (⊥ b)", "relative_intensity": 3, "raman_active": true, "kinetic_energy": "O 87%", "motion": "stretches Fe–O"}]}, "ground_state": {"method": "r²SCAN+U", "program": "our DFT code", "energy_above_hull_meV_per_atom": 36, "magnetic_order_without_4f_moments": "ferrimagnetic", "kind_of_order_is_decided_in_this_method": false}, "notes_on_the_results": {"notes": ["The second strongest line, at 401 cm⁻¹, is 89% as strong as the strongest, so a small error could make them change places.", "The Born charges, as means over directions and each element's atoms, are 2.74 for Ba, 4.25 for Tm, 2.31 for Fe and −2.32 for O. A line's dipole needn't follow from the mean Born charges, since their principal values run from 1.23 to 3.44 for Fe and from −3.18 to −1.57 for O.", "The remaining notes are on the crystal's structure and ground state.", "The crystal's relaxation began in space group I-4 with 13 atoms in the primitive cell, and didn't keep that symmetry.", "The lowest calculated mixture of competing phases rests on the fitted energy of Fe, with which that metal's compounds are usually off by 0.1 eV for each of its atoms, and seldom by over 0.3. Alloys and other metal-rich compounds of Fe are left out in r²SCAN+U, and one of them might lower the mixture.", "The magnetic order is undecided, since the runs disagree on how the lowest states rank.", "Against the structure on which the magnetic orders were first compared, the lowest one's relaxation strains the crystal by up to 2.7% and shifts atoms by up to 0.19 Å."]}, "run_times": {"this_property": ["Our DFT code, r²SCAN+U finite-difference Γ-point phonons with their ground state (26 atoms, 36 k-points, spin-polarised): 2.0 h on 16 vCPUs (Intel Xeon).", "Our DFT code, r²SCAN+U single point with Berry-phase polarisation, 79 runs (26 atoms, 100 k-points, spin-polarised): 37 s to 3.0 min each on 16 vCPUs, summing to 2.3 h.", "Our DFT code, HSE06 single point (26 atoms, 16 k-points, spin-polarised): 11 min on 16 vCPUs (Intel Xeon).", "Our DFT code, HSE06 DFPT permittivity and Born charges with their ground state (26 atoms, 16 k-points, spin-polarised): 1.9 h on 32 vCPUs (Intel Xeon).", "Together these used 131 vCPU-hours."]}}